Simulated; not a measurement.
{"material": "Pmmn RuB₂(110) on Fm-3m Co₂FeGa(110)", "family": "joints between two conductors", "design": {"substrate": "Co2FeGa", "film": "RuB2", "fit": 1}, "method": "One abrupt interface between two stoichiometric slabs in vacuum, at 0 K, with the film strained to the substrate. Indices are on the axes of each space group's standard setting. Each crystal was relaxed beforehand in r²SCAN+rVV10 in VASP. The learned potential PET-MAD ranked its faces and endings, and with D3 chose the arrangement, and but for magnetic metals and some other magnets set the film's thinning and inner displacements and each slab's far face, which DFT holds as they are. r²SCAN+rVV10 in our DFT code (PAW, 480 eV, dipole correction) relaxed up to 6 Å on each side of the interface, and the same atoms of each slab alone, for up to three pairs of endings. The values are those of the pair with the highest work of separation less the cost of its two cuts, which is the potential's less what the bare slabs gain in DFT.", "check_against_measurements": {"summary": "The works were compared with published values for 30 pairs. The 6 pairs of solid elements, whose values rest on estimated surface energies, were 0.27 J/m² off (root mean square), but the 24 of a metal on a carbide, nitride or boride, mostly measured as liquid drops and then raised by 28% (the median by which the solid metals' calculated surface energies exceed their liquids' measured surface tensions), were 1.3 J/m² too high on average, and their differences hardly beat predicting none (1.15 against 1.26 J/m²). The work functions of 41 faces, nearly all of elements, were 0.31 eV off, and 0.11 eV too low on average. Works between other compounds, and the distance, are unchecked. About a fifth of the library was added after this comparison: most of its magnets, ordered alloys and semimetals, every crystal of over 24 atoms, and those with Pr, Nd or a noble gas.", "properties": {"work of separation": {"bar": "missed, with an error in a change of 1.18 J/m², against a bar of 0.45 and 1.44 for predicting no change", "least_change_taken_as_resolved": "1.45 J/m²"}, "contact potential": {"bar": "missed, with an error in a change of 0.41 eV, against a bar of 0.30 and 0.82 for predicting no change", "least_change_taken_as_resolved": "0.45 eV"}}}, "warnings": ["r²SCAN often makes a magnetic metal's moments too large, as it may Co₂FeGa's.", "Nothing tests how far the two crystals would react in time, or whether this interface could be grown. Other faces, endings or oxygen contents can give very different values."], "substrate": {"formula": "Co2FeGa", "space_group": "Fm-3m", "lattice_lengths_A": [5.653, 5.653, 5.653], "face": "(110)", "cells_in_the_ending": 1, "outer_planes_before_relaxing": "Co₂FeGa, Co₂FeGa at 2.0 Å", "on_the_relaxed_bare_face": "each element's outermost atom lies at a depth of 0.0 Å for Ga, 0.1 Å for Co and 0.2 Å for Fe", "bare_work_function_eV": 4.72}, "film": {"formula": "RuB2", "space_group": "Pmmn", "lattice_lengths_A": [2.861, 4.645, 4.038], "face": "(110)", "cells_in_the_ending": 1, "outer_planes_before_relaxing": "B₂, Ru₂ at 0.5 Å, B₂ at 1.0 Å, B₂ at 2.4 Å", "on_the_relaxed_bare_face": "each element's outermost atom lies at a depth of 0.0 Å for B and 0.4 Å for Ru", "note": "The lattice lengths are the unstrained crystal's, and the bare levels the strained film's.", "bare_work_function_eV": 5.23}, "fit": "1 cell of RuB₂(110) on 1 of Co₂FeGa(110), with [001] along [1-10], in 22.6 Å² and 54 atoms; the film is strained by +3.6% and −1.0% in the plane and −0.9% along its normal", "values": {"work_of_separation_J_per_m2": 4.23, "shortest_distance_across_A": 2.1, "contact_potential_eV": 0.51}, "standard_errors": {}, "definitions": {"work_of_separation_J_per_m2": "The energy to part the interface into two relaxed slabs, with the film still strained.", "shortest_distance_across_A": "The shortest distance between an atom of the substrate and one of the film.", "contact_potential_eV": "The film's work function less the substrate's, on the bare faces that join."}, "search": ["the learned potential PET-MAD, with D3's dispersion, relaxed 32 placings, and has a work of separation of 4.59 J/m² for this one", "Co₂FeGa ends, before relaxing and in one cell of its face, in Co₂FeGa, Co₂FeGa at 2.0 Å", "RuB₂ ends, before relaxing and in one cell of its face, in B₂, Ru₂ at 0.5 Å, B₂ at 1.0 Å, B₂ at 2.4 Å", "the potential has no spin, and was given Ni in place of Co and Cr in place of Fe", "in the search, magnetic Co₂FeGa kept its bulk's structure throughout"], "other_endings": [], "bonding": "shortest distance across 2.10 Å (B–Co, the film's atom first); contacts within 1.17 times their covalent radii and 0.7 Å of both atoms' shortest: B–Co 8.9 per nm² at 2.10–2.26 Å, B–Fe 4.4 per nm² at 2.13 Å, B–Ga 4.4 per nm² at 2.24 Å, Ru–Co 17.7 per nm² at 2.59–2.77 Å, Ru–Ga 4.4 per nm² at 2.70 Å, Ru–Fe 4.4 per nm² at 2.79 Å", "magnetism": ["bulk Co₂FeGa is ferromagnetic, with 1.2 µB on Co and 2.9 µB on Fe and 5.1 µB for each formula unit, which came lowest from 10 collinear starts in VASP's r²SCAN before it was relaxed, by 144 meV for each magnetic atom; longer and non-collinear orders weren't tried, and the real crystal's may differ", "in our DFT code's spheres, which differ from VASP's, its magnetic atoms nearest the interface have 1.4 to 1.6 µB on Co and 2.9 µB on Fe, against 1.6 µB on Co and 3.0 µB on Fe at the bare face; inside the slab they have 1.3 µB on Co and 3.0 µB on Fe", "with spins started as in the bulk, the joined cell has 33.0 µB, and its parts 32.8"], "moments_of_the_structures_atoms_bohr_magnetons": [1.65, 1.65, 3.09, -0.08, 1.4, 1.4, 2.94, -0.06, 1.33, 1.33, 2.95, -0.06, 1.36, 1.35, 2.95, -0.06, 1.44, 1.42, 2.98, -0.05, 1.37, 1.6, 2.88, -0.03, -0.0, -0.0, -0.0, -0.0, 0.0, 0.0, -0.0, -0.0, -0.0, -0.01, -0.0, 0.0, 0.0, 0.0, -0.0, -0.01, -0.0, 0.0, 0.0, 0.0, 0.01, 0.01, -0.0, -0.0, 0.0, -0.0, 0.09, 0.03, -0.03, -0.04], "structure": {"cell_A": [[3.997, 0.0, 0.0], [0.0, 5.653, 0.0], [0.0, 0.0, 35.84]], "symbols": "Co Co Fe Ga Co Co Fe Ga Co Co Fe Ga Co Co Fe Ga Co Co Fe Ga Co Co Fe Ga B B Ru Ru B B B B Ru Ru B B B B Ru Ru B B B B Ru Ru B B B B Ru Ru B B", "substrate_atoms": 24, "positions_from_the_learned_potential_A": [[0.0, 1.41, 6.88], [4.0, 4.24, 6.88], [2.0, 2.83, 6.88], [2.0, 0.0, 6.88], [2.0, 4.24, 8.88], [2.0, 1.41, 8.88], [0.0, 0.0, 8.88], [4.0, 2.83, 8.88], [4.0, 1.41, 10.88], [0.0, 4.24, 10.88], [2.0, 2.83, 10.88], [2.0, 0.0, 10.88], [2.0, 4.24, 12.88], [2.0, 1.41, 12.88], [0.0, 0.0, 12.88], [0.0, 2.83, 12.88], [0.0, 1.41, 14.87], [0.0, 4.24, 14.87], [2.0, 2.83, 14.87], [2.0, 0.0, 14.87], [2.0, 4.24, 16.87], [2.0, 1.41, 16.87], [0.0, 0.0, 16.87], [0.0, 2.83, 16.87], [0.27, 0.16, 28.96], [3.11, 2.99, 28.96], [2.31, 1.02, 28.59], [1.08, 3.84, 28.59], [3.12, 4.66, 28.36], [0.27, 1.83, 28.36], [0.24, 4.26, 26.71], [3.14, 1.44, 26.72], [2.3, 5.07, 26.22], [1.09, 2.24, 26.22], [3.14, 3.06, 25.79], [0.24, 0.23, 25.79], [0.24, 2.68, 24.3], [3.14, 5.51, 24.31], [2.3, 3.5, 23.85], [1.08, 0.67, 23.85], [3.14, 1.49, 23.39], [0.24, 4.32, 23.39], [0.23, 1.11, 21.91], [3.15, 3.94, 21.9], [2.29, 1.92, 21.43], [1.1, 4.77, 21.45], [3.15, 5.56, 20.98], [0.23, 2.73, 21.0], [0.25, 5.17, 19.44], [3.15, 2.32, 19.47], [2.29, 0.27, 19.08], [1.11, 3.15, 19.13], [3.12, 4.0, 18.58], [0.28, 1.18, 18.53]], "relaxed_positions_A": [[0.0, 1.41, 6.88], [4.0, 4.24, 6.88], [2.0, 2.83, 6.88], [2.0, 0.0, 6.88], [2.0, 4.24, 8.88], [2.0, 1.41, 8.88], [0.0, 0.0, 8.88], [4.0, 2.83, 8.88], [4.0, 1.41, 10.88], [0.0, 4.24, 10.88], [2.0, 2.83, 10.88], [2.0, 0.0, 10.88], [1.99, 4.24, 12.9], [1.99, 1.41, 12.9], [-0.01, 0.0, 12.86], [-0.01, 2.82, 12.87], [-0.02, 1.39, 14.9], [-0.01, 4.26, 14.86], [1.98, 2.82, 14.89], [1.98, 0.0, 14.91], [2.05, 4.25, 16.96], [1.92, 1.42, 17.0], [-0.01, -0.04, 16.87], [0.01, 2.85, 16.78], [0.42, 0.01, 29.07], [3.26, 2.84, 29.07], [2.46, 0.87, 28.71], [1.23, 3.69, 28.7], [3.27, 4.5, 28.47], [0.42, 1.68, 28.48], [0.39, 4.11, 26.83], [3.29, 1.28, 26.83], [2.45, 4.92, 26.33], [1.24, 2.09, 26.33], [3.29, 2.91, 25.9], [0.39, 0.08, 25.9], [0.39, 2.53, 24.42], [3.29, 5.36, 24.42], [2.45, 3.35, 23.96], [1.23, 0.52, 23.96], [3.29, 1.34, 23.5], [0.39, 4.17, 23.5], [0.39, 0.95, 22.01], [3.3, 3.78, 22.01], [2.44, 1.77, 21.55], [1.25, 4.6, 21.55], [3.31, 5.4, 21.08], [0.38, 2.58, 21.08], [0.4, 5.0, 19.53], [3.28, 2.17, 19.55], [2.45, 0.14, 19.19], [1.25, 2.97, 19.18], [3.24, 3.84, 18.64], [0.43, 1.03, 18.66]], "largest_force_eV_per_A": 0.07}, "run_times": ["structure search with the learned potential PET-MAD and D3 (54 atoms): 146 s on 16 vCPUs (AMD EPYC).", "r²SCAN+rVV10 relaxation of a slab in our DFT code, 3 runs (24 to 54 atoms): 31 to 398 s each on 16 vCPUs (AMD EPYC).", "r²SCAN+rVV10 single point of a slab in our DFT code, 3 runs (24 to 54 atoms): 24 to 179 s each on 16 vCPUs (AMD EPYC, Intel Xeon)."]}